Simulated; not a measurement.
{"formula": "Cu", "space_group": "Fm-3m", "property": "sound speeds, the Debye temperature, and rough estimates of the thermal conductivity", "method": {"name": "Christoffel's equation for sound, starting from the crystal as relaxed in PBE+D3", "program": "dft", "run_in": "PBE+D3", "by_quantity": ["Debye temperature, longitudinal speed of sound, transverse speed of sound: PBE+D3, from the elastic constants"], "in_general": "The elastic constants, from strained cells in the ground state's own method, give the speeds and the Debye temperature. Cahill's model gives the conductivity of a glass, and Slack's formula a rough one for the crystal, with no scattering calculated and the anharmonicity guessed from Poisson's ratio. In our test on 51 measured crystals, with r²SCAN's elastic constants, Slack's was typically off by a factor of 2.6, either way. The ground state's own program gives the stresses. Our own scripts fit the elastic constants to them, and apply the published formulas."}, "values": {"longitudinal_sound_speed_of_a_polycrystal_in_km/s": 5.19, "shear_sound_speed_of_a_polycrystal_in_km/s": 2.59, "Debye_mean_of_the_sound_speeds_in_km/s": 2.85, "highest_sound_speed_in_any_direction_in_km/s": 5.66, "lowest_sound_speed_in_any_direction_in_km/s": 1.84, "acoustic_impedance_of_a_polycrystal_in_MRayl": 48.4, "Debye_temperature_from_the_elastic_constants_in_K": 378, "least_lattice_thermal_conductivity_at_300_K_by_Cahill's_model_in_W/(m_K)": 1.01, "lattice_thermal_conductivity_at_300_K_by_Slack's_formula_in_W/(m_K)": null}, "structure": {"cell": {"a": 3.563}, "sites": [["Cu", "4a", 0, 0, 0]], "relaxed_in": "PBE+D3", "starting_structure": "a measured one from the Crystallography Open Database"}, "notes_on_the_results": {"notes": ["Sound, from the elastic constants by the DFT code's PBE+D3: in a polycrystal 5.19 km/s lengthwise and 2.59 in shear, from a bulk modulus of 167 GPa, a shear modulus of 62.8 GPa and a density of 9.33 g/cm³. Its acoustic impedance is 48.4 MRayl.", "The three waves' speeds in km/s are 4.74, 3.25 and 3.25 along a. Over all directions they range from 1.84 to 5.66.", "Debye temperature: 378 K, from a mean speed of 2.85 km/s, which is over the single crystal's directions and weights the slowest waves most.", "Cahill's model gives 1.01 W/(m K) at 300 K for the conductivity that its lattice would have as a glass, which is roughly the least that it could have.", "In PBE+D3 it is a metal, whose electrons carry and scatter heat, so Slack's estimate is left out."]}, "run_times": {"this_calculation": ["PBE+D3 relaxation in a fixed cell for the elastic constants, 2 runs (1 atom, 32×32×32 k-mesh, 1 step): 9 to 10 s each on 4 vCPUs (AMD EPYC)."]}}